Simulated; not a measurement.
{"material": "ScAu on AlGaN₂(0001)", "family": "contacts to nitride semiconductors", "design": {"semiconductor": "AlGaN2", "face": "(0001)", "contact": "ScAu"}, "name": "ScAu on AlGaN₂(0001)", "semiconductor": "AlGaN2", "semiconductor_face": "(0001)", "contact": "ScAu", "contact_structure": "relaxed from COD 1510291", "contact_space_group": "Pm-3m", "spin": "none, so any magnetic order is left out", "terminating_element": null, "segregated_element": null, "method": "Periodic cells of alternating semiconductor and contact, each with two interfaces and its own orientation of the contact, which takes the strain. The learned potential PET-MAD chose each cell's endings and arrangement. Our DFT code then relaxed all but the semiconductor's middle in r²SCAN (PAW, 480 eV). A barrier joins r²SCAN's Fermi level to the bulk's HSE06 band edges through the electrostatic potential in that middle, with spin–orbit coupling in the valence edge. It is the named face's, and the interface energy is the mean of that face's and the opposite one's. The interface energy is against the bulk semiconductor and the strained contact, whose strain energy is the learned potential's, at the chemical potentials given, which are in the middle of any range that is left free, and against the pure element for any added atoms. That with no reservoir has each cell at the potentials that favour it least, of those that the two crystals allow with the difference between the two mixed elements held as given. A relaxation has settled once its forces are under 0.12 eV/Å and the next step promises under 0.03 eV, or once they are under 0.35 eV/Å and two steps have gained under 0.03 eV.", "check_against_measurements": {"summary": "This method failed its comparison with measurements on such contacts. Against published electron barriers of 13 contacts on GaN and AlN, it was 1.16 eV off (root mean square), though studies of n-type and p-type layers differ by more than that among themselves. Within one study, the difference between two contacts was 1.00 eV off, which is worse than the 0.42 eV of predicting none. AlGaN₂, BN, most compounds and interface energies are unchecked. That comparison came before the search was made to favour stoichiometric faces, and a rerun of most of its cases was still worse than predicting none. The calculated gaps of GaN and AlN are 3.15 and 5.61 eV, against a measured 3.43 (Liu et al., MRS Proceedings) and 6.02 (Physical Review B 82, 075208, 2010). So these values are this method's, and aren't known to be a real contact's.", "properties": {}}, "notes": ["across this face the ordered alloy is a stack of pure planes, and each face is tried with only three of its four endings, so which parent compound's layer the contact meets, and a surplus of up to a plane, needn't be a preference", "on this polar face the barrier is rough, as the potential's slope in the semiconductor's middle is followed in a straight line to the face", "every interface is clean and at 0 K; the search lets the outer 3 to 4 Å of each crystal mix, which for a reactive metal can take up most or all of the contact, as that may be only 11 Å thick", "the search is short and can miss the lowest arrangement, and the barriers have no image lowering or band bending", "the k-mesh is shifted to leave out the zone's centre, so states at a band's very edge aren't sampled; a negative barrier means that the Fermi level lies in the band, and its size is rough", "VASP supplied the band edges' small steps from the k-mesh to the true extrema, and the spin–orbit shift", "the two mixed elements' chemical potentials differ as the energies of formation of AlN and GaN do, or as nearly as the contact allows", "in choosing the cells, any more or less N than a stoichiometric face has was priced at whichever end of the semiconductor's range of chemical potentials favours it least", "AlGaN₂ is an ordered crystal, which stands for the alloy with equal parts", "the search could add or remove outer atoms, so the element that meets the contact needn't be the one that usually ends this face"], "caution": "Some of these results are doubtful; see the notes after them.", "electron_barrier_eV": 1.29, "hole_barrier_eV": 2.9, "hse06_band_gap_eV": 4.18, "interface_energy_J_per_m2": 0.02, "interface_energy_with_no_reservoir_J_per_m2": 1.04, "values_are": "means over the cells", "cells_without_a_result": 0, "barrier_standard_error_eV": 0.76, "barrier_standard_error_is": "from these cells' scatter", "chemical_potentials_against_the_elements_eV": {"Al": -2.6, "Ga": -0.65, "N": -0.65, "Sc": -0.88, "Au": -0.88}, "cells": [{"contact_face": "(111)", "contact_strains_percent": [0.4, 0.4], "area_angstrom2": 60.0, "formula": "Al28Au18Ga32N64Sc22", "electron_barrier_eV": 2.05, "hole_barrier_eV": 2.13, "interface_energy_J_per_m2": 0.0, "rough_electron_barrier_at_the_opposite_face_eV": 1.1, "k_mesh": [4, 4, 1], "largest_force_eV_per_angstrom": 0.04, "relaxation_settled": true, "thickest_mixed_layer_angstrom": 2.0, "contact_atoms": 40, "contact_atoms_over_3.6_angstrom_from_the_semiconductors": 23, "structure_from_the_learned_potential": {"lattice_angstrom": [[-1.573, 8.172, 0.0], [-6.291, -5.448, 0.0], [1.258, -0.704, 36.112]], "species": ["Au", "Au", "Au", "Sc", "Sc", "Sc", "Au", "Au", "Au", "Sc", "Sc", "Sc", "N", "N", "N", "N", "N", "N", "N", "Sc", "Ga", "Ga", "Ga", "Ga", "Ga", "Ga", "N", "N", "N", "N", "N", "N", "N", "Al", "Al", "Al", "Al", "Al", "Al", "Al", "N", "N", "N", "N", "N", "N", "N", "Ga", "Ga", "Ga", "Ga", "Ga", "Ga", "Ga", "N", "N", "N", "N", "N", "N", "N", "Al", "Al", "Al", "Al", "Al", "Al", "Al", "N", "N", "N", "N", "N", "N", "N", "Ga", "Ga", "Ga", "Ga", "Ga", "Ga", "Ga", "N", "N", "N", "N", "N", "N", "N", "Al", "Al", "Al", "Al", "Al", "Al", "Al", "N", "N", "N", "N", "N", "N", "N", "Ga", "Ga", "Ga", "Ga", "Ga", "Ga", "Ga", "Al", "Al", "N", "N", "N", "N", "N", "N", "N", "Al", "Al", "Al", "Al", "Al", "N", "Ga", "N", "Ga", "N", "N", "Ga", "N", "N", "Ga", "Ga", "Sc", "N", "Sc", "Sc", "N", "Sc", "Au", "Au", "Au", "Sc", "Sc", "Au", "Au", "Au", "Sc", "Sc", "Sc", "Au", "Au", "Au", "Sc", "Sc", "Sc", "Au", "Au", "Au", "Sc", "Sc", "Sc"], "cartesian_positions_angstrom": [[-4.712, 4.116, -15.075], [-6.355, -0.363, -14.801], [-1.755, 0.539, -15.016], [-5.808, -3.139, -14.825], [-2.685, 6.026, -14.401], [-4.322, 1.46, -14.159], [-2.16, 3.261, -13.715], [-3.753, -1.318, -13.722], [-6.984, 2.569, -13.593], [-4.61, 4.446, -12.099], [-1.641, 0.786, -11.962], [-6.148, -1.76, -11.976], [-6.282, -0.222, -10.668], [-1.476, 2.661, -10.697], [-0.18, 0.047, -10.67], [-4.64, 2.895, -10.646], [-3.268, 5.391, -10.556], [-3.095, 0.089, -10.578], [-4.677, -2.743, -10.608], [-6.311, 1.788, -10.167], [-1.662, 4.508, -9.928], [-3.165, 1.911, -9.885], [-4.614, -0.879, -9.872], [-1.616, -0.993, -9.844], [-6.236, -3.671, -9.806], [-4.753, 4.56, -9.603], [-6.289, 1.814, -7.974], [-1.586, 4.529, -7.961], [-3.145, 1.838, -7.937], [-4.698, -0.906, -7.93], [-1.571, -0.924, -7.906], [-6.28, -3.632, -7.893], [-4.735, 4.544, -7.755], [-6.295, 0.011, -7.364], [-7.842, 2.702, -7.324], [-3.133, 0.011, -7.322], [-1.577, 2.731, -7.318], [-4.744, 2.685, -7.288], [-3.121, 5.449, -7.271], [-4.74, -2.696, -7.253], [-4.728, -2.712, -5.402], [-6.294, -0.003, -5.47], [-3.144, 0.006, -5.447], [-4.722, 2.712, -5.421], [0.0, -0.0, -5.445], [-1.575, 2.725, -5.446], [-3.136, 5.448, -5.413], [-6.298, -3.636, -4.746], [-1.561, 4.538, -4.748], [-4.722, -0.891, -4.748], [-6.298, 1.807, -4.753], [-1.572, -0.902, -4.748], [-3.144, 1.817, -4.747], [-4.719, 4.537, -4.747], [-6.291, -3.632, -2.798], [-1.573, 4.54, -2.798], [-4.718, -0.908, -2.798], [-6.291, 1.816, -2.798], [-1.573, -0.908, -2.798], [-3.145, 1.816, -2.798], [-4.718, 4.54, -2.798], [-4.718, -2.724, -2.226], [-6.291, 0.0, -2.226], [-3.145, 0.0, -2.226], [-4.718, 2.724, -2.226], [0.0, 0.0, -2.226], [-1.573, 2.724, -2.226], [-3.145, 5.448, -2.226], [-4.718, -2.724, -0.334], [-6.291, 0.0, -0.334], [-3.145, 0.0, -0.334], [-4.718, 2.724, -0.334], [0.0, 0.0, -0.334], [-1.573, 2.724, -0.334], [-3.145, 5.448, -0.334], [-6.291, -3.632, 0.334], [-1.573, 4.54, 0.334], [-4.718, -0.908, 0.334], [-6.291, 1.816, 0.334], [-1.573, -0.908, 0.334], [-3.145, 1.816, 0.334], [-4.718, 4.54, 0.334], [-6.291, -3.632, 2.3], [-1.573, 4.54, 2.3], [-4.718, -0.908, 2.3], [-6.291, 1.816, 2.3], [-1.573, -0.908, 2.3], [-3.145, 1.816, 2.3], [-4.718, 4.54, 2.3], [-4.718, -2.724, 2.872], [-6.291, 0.0, 2.872], [-3.145, 0.0, 2.872], [-4.718, 2.724, 2.872], [0.0, 0.0, 2.872], [-1.573, 2.724, 2.872], [-3.145, 5.448, 2.872], [-4.723, -2.73, 4.771], [-6.299, 0.014, 4.772], [-3.136, 0.004, 4.772], [-4.727, 2.72, 4.773], [0.008, -0.005, 4.77], [-1.573, 2.727, 4.771], [-3.147, 5.449, 4.771], [-6.298, -3.644, 5.425], [-1.573, 4.543, 5.427], [-4.723, -0.902, 5.393], [-6.294, 1.821, 5.457], [-1.559, -0.906, 5.426], [-3.15, 1.825, 5.422], [-4.716, 4.536, 5.419], [-4.706, 2.734, 7.988], [-7.865, 2.728, 8.039], [-4.713, 4.533, 7.391], [-3.153, 1.826, 7.398], [-4.728, -0.903, 7.34], [-1.575, 4.542, 7.396], [-6.303, -3.653, 7.399], [-1.547, -0.905, 7.399], [-6.289, 1.828, 7.462], [-4.727, -2.714, 7.886], [-3.15, -0.013, 7.89], [-1.57, 2.729, 7.949], [-3.149, 5.456, 7.954], [-6.288, -0.017, 7.974], [-4.757, -2.702, 9.736], [-6.268, -3.518, 10.573], [-3.137, -0.024, 9.746], [-1.665, -0.914, 10.612], [-1.572, 2.708, 9.843], [-3.245, 5.481, 9.848], [-6.219, 1.722, 10.572], [-6.294, -0.03, 9.855], [-7.844, 2.731, 10.064], [-3.057, 1.72, 10.461], [-4.826, 4.609, 10.505], [-1.691, 4.563, 10.777], [-4.671, 2.732, 9.982], [-4.687, -0.906, 10.769], [-6.222, -5.468, 12.663], [-2.631, 4.092, 12.699], [-4.319, 2.82, 12.845], [-4.707, -3.204, 12.806], [-2.676, 0.47, 12.847], [-6.054, 0.65, 13.145], [-3.638, 5.773, 13.504], [-1.237, 2.902, 13.682], [-5.15, -1.313, 14.91], [-0.882, -0.094, 15.175], [-3.408, 3.69, 15.461], [-4.673, -3.977, 15.601], [-3.445, 0.826, 15.581], [-1.18, 5.612, 15.792], [-2.544, -1.926, 16.801], [-1.031, 2.53, 16.783], [-5.612, 1.812, 17.169], [-0.396, -0.109, 17.936], [-5.176, -1.106, 17.701], [-3.573, 3.603, 18.112], [-4.652, -3.666, 18.49], [-3.051, 0.777, 18.432], [-1.422, 5.338, 18.715], [-2.562, -1.744, 19.72], [-0.969, 2.564, 19.725], [-5.521, 1.448, 19.869]]}, "structure_relaxed_in_r2scan": {"lattice_angstrom": [[-1.573, 8.172, 0.0], [-6.291, -5.448, 0.0], [1.282, -0.675, 36.062]], "species": ["Au", "Au", "Au", "Sc", "Sc", "Sc", "Au", "Au", "Au", "Sc", "Sc", "Sc", "N", "N", "N", "N", "N", "N", "N", "Sc", "Ga", "Ga", "Ga", "Ga", "Ga", "Ga", "N", "N", "N", "N", "N", "N", "N", "Al", "Al", "Al", "Al", "Al", "Al", "Al", "N", "N", "N", "N", "N", "N", "N", "Ga", "Ga", "Ga", "Ga", "Ga", "Ga", "Ga", "N", "N", "N", "N", "N", "N", "N", "Al", "Al", "Al", "Al", "Al", "Al", "Al", "N", "N", "N", "N", "N", "N", "N", "Ga", "Ga", "Ga", "Ga", "Ga", "Ga", "Ga", "N", "N", "N", "N", "N", "N", "N", "Al", "Al", "Al", "Al", "Al", "Al", "Al", "N", "N", "N", "N", "N", "N", "N", "Ga", "Ga", "Ga", "Ga", "Ga", "Ga", "Ga", "Al", "Al", "N", "N", "N", "N", "N", "N", "N", "Al", "Al", "Al", "Al", "Al", "N", "Ga", "N", "Ga", "N", "N", "Ga", "N", "N", "Ga", "Ga", "Sc", "N", "Sc", "Sc", "N", "Sc", "Au", "Au", "Au", "Sc", "Sc", "Au", "Au", "Au", "Sc", "Sc", "Sc", "Au", "Au", "Au", "Sc", "Sc", "Sc", "Au", "Au", "Au", "Sc", "Sc", "Sc"], "cartesian_positions_angstrom": [[-4.704, 4.06, -15.007], [-6.353, -0.404, -14.697], [-1.772, 0.527, -14.911], [-5.793, -3.195, -14.796], [-2.671, 6.012, -14.468], [-4.328, 1.432, -14.146], [-2.16, 3.23, -13.662], [-3.737, -1.377, -13.704], [-6.981, 2.509, -13.582], [-4.585, 4.401, -12.169], [-1.634, 0.746, -12.011], [-6.145, -1.746, -11.982], [-6.277, -0.227, -10.617], [-1.473, 2.671, -10.668], [-0.181, 0.055, -10.63], [-4.633, 2.902, -10.606], [-3.254, 5.403, -10.528], [-3.099, 0.082, -10.56], [-4.678, -2.735, -10.581], [-6.31, 1.788, -10.213], [-1.662, 4.511, -9.923], [-3.156, 1.906, -9.899], [-4.61, -0.885, -9.86], [-1.611, -0.985, -9.838], [-6.239, -3.662, -9.808], [-4.747, 4.574, -9.627], [-6.292, 1.814, -7.974], [-1.586, 4.529, -7.933], [-3.143, 1.837, -7.922], [-4.697, -0.905, -7.905], [-1.571, -0.92, -7.882], [-6.282, -3.628, -7.874], [-4.736, 4.545, -7.758], [-6.295, 0.014, -7.376], [-7.841, 2.704, -7.336], [-3.132, 0.015, -7.325], [-1.578, 2.73, -7.32], [-4.745, 2.689, -7.311], [-3.127, 5.448, -7.279], [-4.737, -2.699, -7.26], [-4.726, -2.713, -5.392], [-6.292, -0.002, -5.46], [-3.142, 0.006, -5.433], [-4.722, 2.713, -5.42], [0.003, -0.001, -5.436], [-1.574, 2.724, -5.43], [-3.137, 5.447, -5.402], [-6.297, -3.637, -4.753], [-1.561, 4.539, -4.755], [-4.721, -0.892, -4.756], [-6.296, 1.807, -4.76], [-1.57, -0.902, -4.756], [-3.145, 1.818, -4.754], [-4.719, 4.535, -4.755], [-6.291, -3.632, -2.798], [-1.573, 4.54, -2.798], [-4.718, -0.908, -2.798], [-6.291, 1.816, -2.798], [-1.573, -0.908, -2.798], [-3.145, 1.816, -2.798], [-4.718, 4.54, -2.798], [-4.718, -2.724, -2.226], [-6.291, 0.0, -2.226], [-3.145, 0.0, -2.226], [-4.718, 2.724, -2.226], [0.0, 0.0, -2.226], [-1.573, 2.724, -2.226], [-3.145, 5.448, -2.226], [-4.718, -2.724, -0.334], [-6.291, 0.0, -0.334], [-3.145, 0.0, -0.334], [-4.718, 2.724, -0.334], [0.0, 0.0, -0.334], [-1.573, 2.724, -0.334], [-3.145, 5.448, -0.334], [-6.291, -3.632, 0.334], [-1.573, 4.54, 0.334], [-4.718, -0.908, 0.334], [-6.291, 1.816, 0.334], [-1.573, -0.908, 0.334], [-3.145, 1.816, 0.334], [-4.718, 4.54, 0.334], [-6.291, -3.632, 2.3], [-1.573, 4.54, 2.3], [-4.718, -0.908, 2.3], [-6.291, 1.816, 2.3], [-1.573, -0.908, 2.3], [-3.145, 1.816, 2.3], [-4.718, 4.54, 2.3], [-4.718, -2.724, 2.872], [-6.291, 0.0, 2.872], [-3.145, 0.0, 2.872], [-4.718, 2.724, 2.872], [0.0, 0.0, 2.872], [-1.573, 2.724, 2.872], [-3.145, 5.448, 2.872], [-4.726, -2.734, 4.762], [-6.301, 0.013, 4.762], [-3.135, -0.001, 4.763], [-4.727, 2.716, 4.763], [0.007, -0.007, 4.762], [-1.574, 2.723, 4.762], [-3.147, 5.446, 4.761], [-6.303, -3.648, 5.434], [-1.575, 4.538, 5.432], [-4.726, -0.905, 5.396], [-6.296, 1.82, 5.465], [-1.557, -0.912, 5.434], [-3.151, 1.821, 5.426], [-4.716, 4.532, 5.422], [-4.708, 2.728, 8.002], [-7.869, 2.725, 8.067], [-4.717, 4.527, 7.376], [-3.156, 1.821, 7.383], [-4.73, -0.904, 7.328], [-1.58, 4.535, 7.387], [-6.309, -3.658, 7.395], [-1.546, -0.911, 7.396], [-6.297, 1.826, 7.454], [-4.728, -2.719, 7.888], [-3.149, -0.015, 7.896], [-1.578, 2.722, 7.97], [-3.156, 5.446, 7.969], [-6.294, -0.021, 7.979], [-4.751, -2.704, 9.718], [-6.266, -3.492, 10.592], [-3.128, -0.027, 9.735], [-1.679, -0.938, 10.628], [-1.587, 2.709, 9.85], [-3.236, 5.46, 9.845], [-6.2, 1.712, 10.585], [-6.303, -0.038, 9.846], [-7.848, 2.727, 10.09], [-3.071, 1.71, 10.518], [-4.835, 4.601, 10.55], [-1.691, 4.551, 10.809], [-4.671, 2.728, 9.953], [-4.674, -0.911, 10.736], [-6.223, -5.439, 12.613], [-2.607, 4.142, 12.786], [-4.3, 2.878, 12.873], [-4.734, -3.179, 12.814], [-2.699, 0.491, 12.871], [-6.003, 0.674, 13.08], [-3.687, 5.817, 13.519], [-1.208, 2.911, 13.717], [-5.087, -1.209, 14.869], [-0.83, -0.058, 15.151], [-3.375, 3.726, 15.469], [-4.674, -3.901, 15.613], [-3.364, 0.862, 15.633], [-1.146, 5.666, 15.778], [-2.491, -1.905, 16.788], [-1.005, 2.573, 16.786], [-5.57, 1.868, 17.163], [-0.364, -0.074, 17.933], [-5.146, -1.056, 17.669], [-3.546, 3.656, 18.125], [-4.624, -3.596, 18.479], [-3.014, 0.83, 18.424], [-1.373, 5.367, 18.644], [-2.576, -1.676, 19.704], [-0.926, 2.59, 19.72], [-5.461, 1.423, 19.837]]}}, {"contact_face": "(111)", "contact_strains_percent": [0.4, 0.4], "area_angstrom2": 60.0, "formula": "Al28Au18Ga27N61Sc24", "electron_barrier_eV": 0.52, "hole_barrier_eV": 3.66, "interface_energy_J_per_m2": 0.04, "rough_electron_barrier_at_the_opposite_face_eV": 1.27, "k_mesh": [4, 4, 1], "largest_force_eV_per_angstrom": 0.283, "relaxation_settled": true, "thickest_mixed_layer_angstrom": 0.6, "contact_atoms": 42, "contact_atoms_over_3.6_angstrom_from_the_semiconductors": 23, "structure_from_the_learned_potential": {"lattice_angstrom": [[-1.573, 8.172, 0.0], [-6.291, -5.448, 0.0], [2.322, -2.874, 35.034]], "species": ["Au", "Au", "Au", "Sc", "Sc", "Sc", "Au", "Au", "Au", "Sc", "Sc", "Sc", "N", "N", "N", "N", "N", "N", "N", "Sc", "Ga", "Ga", "Ga", "Ga", "Ga", "Ga", "N", "N", "N", "N", "N", "N", "N", "Al", "Al", "Al", "Al", "Al", "Al", "Al", "N", "N", "N", "N", "N", "N", "N", "Ga", "Ga", "Ga", "Ga", "Ga", "Ga", "Ga", "N", "N", "N", "N", "N", "N", "N", "Al", "Al", "Al", "Al", "Al", "Al", "Al", "N", "N", "N", "N", "N", "N", "N", "Ga", "Ga", "Ga", "Ga", "Ga", "Ga", "Ga", "N", "N", "N", "N", "N", "N", "N", "Al", "Al", "Al", "Al", "Al", "Al", "Al", "N", "N", "N", "N", "N", "N", "N", "Ga", "Ga", "Ga", "Ga", "Ga", "Ga", "Ga", "Al", "Al", "Al", "N", "N", "N", "N", "N", "N", "N", "Al", "Al", "Al", "Al", "Sc", "Sc", "N", "N", "Sc", "N", "N", "N", "Sc", "Sc", "Sc", "Sc", "Sc", "Au", "Au", "Au", "Au", "Au", "Au", "Sc", "Sc", "Sc", "Au", "Au", "Au", "Sc", "Sc", "Sc", "Au", "Au", "Au", "Sc", "Sc", "Sc"], "cartesian_positions_angstrom": [[-4.164, 1.982, -14.938], [-5.68, -2.795, -14.796], [-2.72, 6.296, -14.993], [-6.254, 0.05, -14.885], [-1.595, 0.874, -14.622], [-4.676, 4.542, -13.778], [-6.8, 2.668, -13.771], [-2.034, 3.666, -13.818], [-3.688, -0.87, -13.825], [-6.257, -2.013, -11.998], [-4.544, 1.047, -12.009], [-1.778, 6.42, -12.013], [-6.293, -0.003, -10.814], [-3.038, 5.534, -10.642], [-4.851, -2.671, -10.64], [-4.698, 2.579, -10.639], [-1.6, 8.065, -10.567], [-3.222, 0.076, -10.562], [-1.47, 2.753, -10.562], [-4.72, 4.536, -10.039], [-1.678, -0.848, -9.846], [-6.292, -3.756, -9.846], [-3.04, 1.877, -9.842], [-4.707, -0.911, -9.829], [-1.582, 4.533, -9.829], [-6.295, 1.821, -9.834], [-4.718, 4.54, -7.913], [-1.563, 4.554, -7.912], [-4.734, -0.906, -7.911], [-6.284, 1.8, -7.914], [-1.6, -0.901, -7.907], [-6.283, -3.66, -7.908], [-3.125, 1.836, -7.905], [-4.71, -2.742, -7.313], [-4.708, 2.739, -7.313], [-3.166, 5.45, -7.312], [-1.553, 2.724, -7.304], [-3.154, 0.016, -7.304], [-1.582, 8.155, -7.306], [-6.291, 0.0, -7.29], [-4.722, -2.721, -5.438], [-6.292, 0.001, -5.428], [-3.151, 0.003, -5.436], [-4.72, 2.722, -5.438], [-0.001, -0.005, -5.436], [-1.569, 2.728, -5.435], [-3.144, 5.45, -5.438], [-6.289, -3.633, -4.752], [-1.576, 4.543, -4.749], [-4.719, -0.91, -4.749], [-6.289, 1.818, -4.749], [-1.576, -0.908, -4.752], [-3.146, 1.82, -4.752], [-4.719, 4.541, -4.758], [-6.291, -3.632, -2.798], [-1.573, 4.54, -2.798], [-4.718, -0.908, -2.798], [-6.291, 1.816, -2.798], [-1.573, -0.908, -2.798], [-3.145, 1.816, -2.798], [-4.718, 4.54, -2.798], [-4.718, -2.724, -2.226], [-6.291, 0.0, -2.226], [-3.145, 0.0, -2.226], [-4.718, 2.724, -2.226], [0.0, 0.0, -2.226], [-1.573, 2.724, -2.226], [-3.145, 5.448, -2.226], [-4.718, -2.724, -0.334], [-6.291, 0.0, -0.334], [-3.145, 0.0, -0.334], [-4.718, 2.724, -0.334], [0.0, 0.0, -0.334], [-1.573, 2.724, -0.334], [-3.145, 5.448, -0.334], [-6.291, -3.632, 0.334], [-1.573, 4.54, 0.334], [-4.718, -0.908, 0.334], [-6.291, 1.816, 0.334], [-1.573, -0.908, 0.334], [-3.145, 1.816, 0.334], [-4.718, 4.54, 0.334], [-6.291, -3.632, 2.3], [-1.573, 4.54, 2.3], [-4.718, -0.908, 2.3], [-6.291, 1.816, 2.3], [-1.573, -0.908, 2.3], [-3.145, 1.816, 2.3], [-4.718, 4.54, 2.3], [-4.718, -2.724, 2.872], [-6.291, 0.0, 2.872], [-3.145, 0.0, 2.872], [-4.718, 2.724, 2.872], [0.0, 0.0, 2.872], [-1.573, 2.724, 2.872], [-3.145, 5.448, 2.872], [-4.735, -2.69, 4.771], [-6.264, -0.043, 4.824], [-3.204, 0.023, 4.791], [-4.698, 2.744, 4.749], [0.032, -0.003, 4.988], [-1.598, 2.722, 4.804], [-3.132, 5.441, 4.714], [-6.288, -3.536, 5.386], [-1.592, 4.554, 5.389], [-4.702, -0.938, 5.532], [-6.138, 1.754, 5.397], [-1.669, -0.946, 5.278], [-3.181, 1.834, 5.468], [-4.776, 4.533, 5.546], [-7.845, 2.624, 7.117], [-3.498, 5.298, 7.42], [-1.649, 2.721, 7.934], [-1.584, -0.993, 7.282], [-6.233, 1.796, 7.444], [-3.194, 1.786, 7.443], [-1.684, 4.544, 7.421], [-6.304, -3.72, 7.522], [-4.678, -0.954, 7.696], [-4.431, 4.526, 8.875], [-2.98, -0.009, 8.035], [-6.401, -0.004, 8.056], [-4.635, -2.893, 8.228], [-4.702, 2.595, 8.388], [-2.38, 4.688, 9.876], [-0.532, 1.062, 9.871], [-2.588, -0.063, 9.923], [-6.646, -0.219, 9.919], [-4.612, -0.789, 10.11], [-5.224, -2.809, 10.047], [-4.989, 2.172, 10.211], [-1.783, 2.716, 9.843], [-5.336, 4.189, 10.967], [-3.218, 1.806, 11.151], [-6.48, 1.261, 11.367], [-6.671, -2.051, 11.535], [-1.997, -0.992, 11.773], [-2.917, 4.492, 12.62], [-6.287, -4.697, 12.656], [-4.566, -0.338, 12.917], [-5.055, 2.56, 13.607], [-6.693, -2.091, 14.237], [-1.814, -1.222, 14.435], [-2.479, 1.532, 14.344], [-4.014, -2.96, 14.378], [-7.052, 0.644, 14.546], [-6.124, -4.767, 15.743], [-2.856, 4.295, 15.783], [-4.365, -0.307, 15.878], [-5.038, 2.492, 16.456], [-6.457, -1.956, 16.942], [-1.836, -1.301, 17.145], [-2.334, 1.563, 17.141], [-3.939, -3.109, 17.312], [-6.98, 0.743, 17.482], [-6.144, -4.698, 18.564], [-2.917, 3.876, 18.602], [-4.303, 0.179, 18.651]]}, "structure_relaxed_in_r2scan": {"lattice_angstrom": [[-1.573, 8.172, 0.0], [-6.291, -5.448, 0.0], [2.321, -2.756, 34.889]], "species": ["Au", "Au", "Au", "Sc", "Sc", "Sc", "Au", "Au", "Au", "Sc", "Sc", "Sc", "N", "N", "N", "N", "N", "N", "N", "Sc", "Ga", "Ga", "Ga", "Ga", "Ga", "Ga", "N", "N", "N", "N", "N", "N", "N", "Al", "Al", "Al", "Al", "Al", "Al", "Al", "N", "N", "N", "N", "N", "N", "N", "Ga", "Ga", "Ga", "Ga", "Ga", "Ga", "Ga", "N", "N", "N", "N", "N", "N", "N", "Al", "Al", "Al", "Al", "Al", "Al", "Al", "N", "N", "N", "N", "N", "N", "N", "Ga", "Ga", "Ga", "Ga", "Ga", "Ga", "Ga", "N", "N", "N", "N", "N", "N", "N", "Al", "Al", "Al", "Al", "Al", "Al", "Al", "N", "N", "N", "N", "N", "N", "N", "Ga", "Ga", "Ga", "Ga", "Ga", "Ga", "Ga", "Al", "Al", "Al", "N", "N", "N", "N", "N", "N", "N", "Al", "Al", "Al", "Al", "Sc", "Sc", "N", "N", "Sc", "N", "N", "N", "Sc", "Sc", "Sc", "Sc", "Sc", "Au", "Au", "Au", "Au", "Au", "Au", "Sc", "Sc", "Sc", "Au", "Au", "Au", "Sc", "Sc", "Sc", "Au", "Au", "Au", "Sc", "Sc", "Sc"], "cartesian_positions_angstrom": [[-4.129, 1.914, -14.909], [-5.732, -2.81, -14.769], [-2.715, 6.292, -14.884], [-6.28, 0.041, -14.803], [-1.589, 0.829, -14.611], [-4.682, 4.51, -14.086], [-6.773, 2.658, -13.761], [-2.064, 3.647, -13.761], [-3.715, -0.921, -13.76], [-6.23, -2.004, -12.037], [-4.536, 1.093, -12.068], [-1.8, 6.411, -12.051], [-6.294, -0.004, -10.728], [-3.008, 5.546, -10.583], [-4.87, -2.65, -10.587], [-4.702, 2.556, -10.586], [-1.594, 8.079, -10.54], [-3.211, 0.068, -10.539], [-1.482, 2.754, -10.532], [-4.719, 4.541, -10.127], [-1.662, -0.842, -9.841], [-6.3, -3.742, -9.847], [-3.043, 1.864, -9.84], [-4.713, -0.887, -9.828], [-1.563, 4.532, -9.82], [-6.304, 1.807, -9.831], [-4.718, 4.541, -7.934], [-1.561, 4.551, -7.873], [-4.733, -0.901, -7.878], [-6.287, 1.8, -7.88], [-1.597, -0.899, -7.877], [-6.285, -3.657, -7.88], [-3.126, 1.834, -7.876], [-4.705, -2.741, -7.338], [-4.71, 2.745, -7.338], [-3.168, 5.446, -7.336], [-1.554, 2.724, -7.309], [-3.155, 0.016, -7.308], [-1.58, 8.156, -7.31], [-6.29, 0.001, -7.288], [-4.718, -2.724, -5.432], [-6.29, 0.0, -5.405], [-3.15, 0.004, -5.416], [-4.718, 2.725, -5.431], [-0.0, -0.005, -5.417], [-1.567, 2.726, -5.416], [-3.146, 5.448, -5.43], [-6.286, -3.633, -4.764], [-1.577, 4.542, -4.76], [-4.718, -0.913, -4.76], [-6.286, 1.819, -4.76], [-1.576, -0.91, -4.764], [-3.146, 1.821, -4.764], [-4.718, 4.54, -4.769], [-6.291, -3.632, -2.798], [-1.573, 4.54, -2.798], [-4.718, -0.908, -2.798], [-6.291, 1.816, -2.798], [-1.573, -0.908, -2.798], [-3.145, 1.816, -2.798], [-4.718, 4.54, -2.798], [-4.718, -2.724, -2.226], [-6.291, 0.0, -2.226], [-3.145, 0.0, -2.226], [-4.718, 2.724, -2.226], [0.0, 0.0, -2.226], [-1.573, 2.724, -2.226], [-3.145, 5.448, -2.226], [-4.718, -2.724, -0.334], [-6.291, 0.0, -0.334], [-3.145, 0.0, -0.334], [-4.718, 2.724, -0.334], [0.0, 0.0, -0.334], [-1.573, 2.724, -0.334], [-3.145, 5.448, -0.334], [-6.291, -3.632, 0.334], [-1.573, 4.54, 0.334], [-4.718, -0.908, 0.334], [-6.291, 1.816, 0.334], [-1.573, -0.908, 0.334], [-3.145, 1.816, 0.334], [-4.718, 4.54, 0.334], [-6.291, -3.632, 2.3], [-1.573, 4.54, 2.3], [-4.718, -0.908, 2.3], [-6.291, 1.816, 2.3], [-1.573, -0.908, 2.3], [-3.145, 1.816, 2.3], [-4.718, 4.54, 2.3], [-4.718, -2.724, 2.872], [-6.291, 0.0, 2.872], [-3.145, 0.0, 2.872], [-4.718, 2.724, 2.872], [0.0, 0.0, 2.872], [-1.573, 2.724, 2.872], [-3.145, 5.448, 2.872], [-4.74, -2.714, 4.801], [-6.277, -0.025, 4.788], [-3.166, 0.018, 4.762], [-4.714, 2.726, 4.742], [0.022, 0.002, 4.759], [-1.566, 2.731, 4.786], [-3.157, 5.424, 4.755], [-6.308, -3.647, 5.468], [-1.579, 4.554, 5.45], [-4.694, -0.907, 5.494], [-6.259, 1.802, 5.403], [-1.578, -0.91, 5.326], [-3.155, 1.841, 5.432], [-4.743, 4.521, 5.422], [-7.831, 2.484, 7.884], [-3.326, 5.527, 7.914], [-1.623, 2.798, 7.997], [-1.575, -0.914, 7.224], [-6.212, 1.756, 7.338], [-3.151, 1.888, 7.38], [-1.603, 4.608, 7.448], [-6.359, -3.705, 7.488], [-4.617, -0.9, 7.564], [-4.806, 4.489, 7.355], [-2.923, 0.127, 7.958], [-6.26, 0.004, 8.016], [-4.76, -2.8, 8.032], [-4.736, 2.714, 8.078], [-1.976, 4.902, 10.117], [-0.3, 1.275, 10.012], [-2.544, 0.242, 9.829], [-6.259, -0.102, 9.898], [-4.335, -0.822, 10.054], [-4.964, -2.798, 9.906], [-4.797, 2.703, 9.964], [-1.57, 2.928, 9.881], [-5.099, 4.464, 11.036], [-3.084, 1.994, 10.943], [-6.21, 1.582, 11.038], [-6.404, -1.906, 11.614], [-1.776, -0.892, 11.52], [-2.662, 4.612, 12.744], [-6.142, -4.585, 12.682], [-4.318, -0.257, 12.816], [-4.882, 2.658, 13.486], [-6.489, -1.933, 14.308], [-1.71, -1.019, 14.244], [-2.344, 1.732, 14.264], [-3.843, -2.863, 14.299], [-6.918, 0.834, 14.301], [-6.082, -4.629, 15.68], [-2.693, 4.543, 15.723], [-4.378, -0.272, 15.755], [-4.923, 2.614, 16.367], [-6.432, -1.837, 17.033], [-1.817, -1.115, 16.957], [-2.307, 1.716, 17.101], [-3.872, -2.994, 17.209], [-6.942, 0.918, 17.255], [-5.992, -4.679, 18.472], [-2.968, 4.125, 18.502], [-4.33, 0.271, 18.506]]}}], "notes_on_the_results": {"notes": ["in cells 1 and 2 one or more of the contact's atoms have at least four N neighbours, as in their nitride, which the mixed layer's thickness can miss; the barrier is that of this reacted interface", "in cell 2 the two interfaces together hold much more N than the semiconductor's formula gives, as the search could add and remove atoms; a real contact with less N to draw on could have another barrier", "in 1 of its 2 cells the two crystals have mixed, so the interface isn't abrupt: the barrier there is that of the mixed layer found, and not of the contact's own crystal and face, and the interface energy includes the heat of that reaction, as far as this thin cell and short search let it go", "the search could add or remove atoms at the chemical potentials given, as if from a reservoir, and the interface energy includes what that gained; had the two crystals been their only source, with pure elements left over or the alloy's proportions shifted, the same cells would give 1.04 J/m², or less if those elements reacted in turn"]}, "run_times": ["structure search with the learned potential PET-MAD, 2 runs (158 to 164 atoms): 944 to 1,165 s each on 16 vCPUs (AMD EPYC).", "r²SCAN relaxation in our DFT code, 2 runs (158 to 164 atoms): 248 to 383 s each on 16 vCPUs (AMD EPYC).", "r²SCAN single point in our DFT code (164 atoms): 562 s on 16 vCPUs (AMD EPYC).", "r²SCAN single point in our DFT code (158 atoms): 229 s on 16 vCPUs (AMD EPYC)."]}